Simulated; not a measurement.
{"series": "Wet etching of SiH₂(OH)–SiH(SiH₃)₂, with 3 further water molecules", "what_changes": "the etchant", "about": "These values are gathered from the members' own records, and the series may have further members that aren't given here. A pair of members is compared in the methods that have both. The methods disagree on it if two put it in opposite orders, each by more than any stated margin, and it's otherwise too close to tell if one is within that margin. Signs are counted likewise. A percentage is null where the mean size is within the margin. Agreement between methods doesn't show that they're right.", "quantities": [{"quantity": "the free-energy barrier at 25 °C, in kJ/mol, as the largest rise from the separate reactants, their complex or an intermediate", "methods_and_checks": ["Each cluster is a free molecule, whose name gives the bond that breaks after a dash, or as atoms 1 and 2 of its SMILES, and one step's rate isn't a film's etch rate. The functionals' values are def2-TZVPD single points by PySCF 2.15.1, in SMD water unless another continuum is named, on B3LYP-D4's structures, which a learned potential proposed, and with B3LYP-D4's vibrations. Any CCSD(T) is Psi4 1.11's DLPNO, with MP2's correction to the basis limit and ωB97M-V's solvation. The separate reactants are the cluster alone, and the etchant with its waters, each at 1 mol/L but for water, which is pure. Every method's barrier is along the path whose top is the lowest found by ωB97M-V, though it may start from a minimum beside that path, and every method's highest free energy is on that same path, which needn't be the lowest by the other methods. These calculations missed their check against measurements. ωB97M-V's barriers are 13 kJ/mol (17%) off on average for molecules in water, and order 49 of 53 clearly different pairs rightly, but its differences are about as far off as the measured ones are large. Against films' etch rates it's 27 kJ/mol (30%) off for Si, Ge and their compounds, and 44 (54%) too low for metals' oxides. It orders only 24 of 35 clear pairs of films rightly, and wrongly makes nitride faster than silica in dilute HF, and Ge slower than Si in H₂O₂.", {"for": ["OH⁻"], "about": "Water's own path also runs in such a bath, so a barrier above water's doesn't mean that this etchant slows the step."}, {"for": ["H₂O₂, as an oxidant", "HO₂⁻, as an oxidant", "peracetic acid, as an oxidant"], "about": "In our oxidations by peroxides, ωB97M-V is on average 14 kJ/mol (about 12% of the barrier) above CCSD(T) at 100 highest saddles whose O–O is over 1.7 Å, by up to 49, but on average level with it at 292 shorter ones. So a barrier with a long O–O is probably too high, and its choice between two mechanisms with unlike O–O lengths is unreliable."}, {"for": ["H₂O₂, as an oxidant", "HO₂⁻, as an oxidant", "peracetic acid, as an oxidant"], "about": "The products' complex is the lowest oxidised form that was found, which may lie further steps beyond the last saddle."}], "members": [{"member": "water", "note": "Direct.", "ωB97M-V": 81.0, "PBE0-D3(BJ)": 79.3, "r²SCAN-D4": 77.1, "LC-ωPBE-D3(BJ)": 96.9, "CCSD(T)": 95.1, "ωB97M-V in C-PCM": 91.3}, {"member": "OH⁻", "note": "Direct.", "ωB97M-V": 71.0, "PBE0-D3(BJ)": 72.0, "r²SCAN-D4": 67.3, "LC-ωPBE-D3(BJ)": 74.9, "CCSD(T)": 83.6, "ωB97M-V in C-PCM": 68.3}, {"member": "HF", "note": "Associative.", "ωB97M-V": 64.8, "PBE0-D3(BJ)": 70.9, "r²SCAN-D4": 67.9, "LC-ωPBE-D3(BJ)": 88.8, "CCSD(T)": 75.0, "ωB97M-V in C-PCM": 77.1}, {"member": "F⁻", "note": "Associative.", "ωB97M-V": 35.8, "PBE0-D3(BJ)": 41.8, "r²SCAN-D4": 34.9, "LC-ωPBE-D3(BJ)": 57.1, "CCSD(T)": 43.8, "ωB97M-V in C-PCM": 35.8}, {"member": "HF₂⁻", "note": "Associative.", "ωB97M-V": 59.5, "PBE0-D3(BJ)": 62.9, "r²SCAN-D4": 52.1, "LC-ωPBE-D3(BJ)": 76.2, "ωB97M-V in C-PCM": 58.4}, {"member": "H₂O₂, as an oxidant", "note": "Oxidation in several steps.", "ωB97M-V": 90.9, "PBE0-D3(BJ)": 74.6, "r²SCAN-D4": 56.7, "LC-ωPBE-D3(BJ)": 113.2, "ωB97M-V in C-PCM": 90.8}, {"member": "HO₂⁻, as an oxidant", "note": "Oxidation in several steps.", "ωB97M-V": 31.0, "PBE0-D3(BJ)": 38.8, "r²SCAN-D4": 32.2, "LC-ωPBE-D3(BJ)": 46.2, "ωB97M-V in C-PCM": 27.4}, {"member": "peracetic acid, as an oxidant", "note": "Oxidation in several steps.", "ωB97M-V": 80.7, "PBE0-D3(BJ)": 72.8, "r²SCAN-D4": 57.0, "LC-ωPBE-D3(BJ)": 99.8, "ωB97M-V in C-PCM": 89.3}], "agreement": {"margin": 4.0, "all methods": {"on_each_member's_sign": {"agree": 8, "disagree": 0}, "on_each_pair's_order": {"agree": 18, "disagree": 6, "too_close_to_tell": 4}}, "PBE0-D3(BJ) against ωB97M-V": {"on_each_member's_sign": {"agree": 8, "disagree": 0}, "on_each_pair's_order": {"agree": 19, "disagree": 1, "too_close_to_tell": 8}, "mean_difference": -0.2, "mean_absolute_difference_as_percent_of_the_mean_size": 9.8, "mean_absolute_difference_in_changes_between_members_as_percent_of_their_mean_size": 36.9}, "r²SCAN-D4 against ωB97M-V": {"on_each_member's_sign": {"agree": 8, "disagree": 0}, "on_each_pair's_order": {"agree": 19, "disagree": 5, "too_close_to_tell": 4}, "mean_difference": -8.69, "mean_absolute_difference_as_percent_of_the_mean_size": 15.2, "mean_absolute_difference_in_changes_between_members_as_percent_of_their_mean_size": 56.7}, "LC-ωPBE-D3(BJ) against ωB97M-V": {"on_each_member's_sign": {"agree": 8, "disagree": 0}, "on_each_pair's_order": {"agree": 25, "disagree": 1, "too_close_to_tell": 2}, "mean_difference": 17.3, "mean_absolute_difference_as_percent_of_the_mean_size": 26.9, "mean_absolute_difference_in_changes_between_members_as_percent_of_their_mean_size": 27.2}, "ωB97M-V in C-PCM against ωB97M-V": {"on_each_member's_sign": {"agree": 8, "disagree": 0}, "on_each_pair's_order": {"agree": 24, "disagree": 1, "too_close_to_tell": 3}, "mean_difference": 2.96, "mean_absolute_difference_as_percent_of_the_mean_size": 7.5, "mean_absolute_difference_in_changes_between_members_as_percent_of_their_mean_size": 28.7}, "CCSD(T) against ωB97M-V": {"on_each_member's_sign": {"agree": 4, "disagree": 0}, "on_each_pair's_order": {"agree": 6, "disagree": 0}, "mean_difference": 11.2, "mean_absolute_difference_as_percent_of_the_mean_size": 17.8, "mean_absolute_difference_in_changes_between_members_as_percent_of_their_mean_size": 14.6}}}, {"quantity": "the path's highest free energy above the separate reactants at 25 °C, in kJ/mol", "methods_and_checks": ["Each cluster is a free molecule, whose name gives the bond that breaks after a dash, or as atoms 1 and 2 of its SMILES, and one step's rate isn't a film's etch rate. The functionals' values are def2-TZVPD single points by PySCF 2.15.1, in SMD water unless another continuum is named, on B3LYP-D4's structures, which a learned potential proposed, and with B3LYP-D4's vibrations. Any CCSD(T) is Psi4 1.11's DLPNO, with MP2's correction to the basis limit and ωB97M-V's solvation. The separate reactants are the cluster alone, and the etchant with its waters, each at 1 mol/L but for water, which is pure. Every method's barrier is along the path whose top is the lowest found by ωB97M-V, though it may start from a minimum beside that path, and every method's highest free energy is on that same path, which needn't be the lowest by the other methods. These calculations missed their check against measurements. ωB97M-V's barriers are 13 kJ/mol (17%) off on average for molecules in water, and order 49 of 53 clearly different pairs rightly, but its differences are about as far off as the measured ones are large. Against films' etch rates it's 27 kJ/mol (30%) off for Si, Ge and their compounds, and 44 (54%) too low for metals' oxides. It orders only 24 of 35 clear pairs of films rightly, and wrongly makes nitride faster than silica in dilute HF, and Ge slower than Si in H₂O₂.", {"for": ["OH⁻"], "about": "Water's own path also runs in such a bath, so a barrier above water's doesn't mean that this etchant slows the step."}, {"for": ["H₂O₂, as an oxidant", "HO₂⁻, as an oxidant", "peracetic acid, as an oxidant"], "about": "In our oxidations by peroxides, ωB97M-V is on average 14 kJ/mol (about 12% of the barrier) above CCSD(T) at 100 highest saddles whose O–O is over 1.7 Å, by up to 49, but on average level with it at 292 shorter ones. So a barrier with a long O–O is probably too high, and its choice between two mechanisms with unlike O–O lengths is unreliable."}, {"for": ["H₂O₂, as an oxidant", "HO₂⁻, as an oxidant", "peracetic acid, as an oxidant"], "about": "The products' complex is the lowest oxidised form that was found, which may lie further steps beyond the last saddle."}], "members": [{"member": "water", "ωB97M-V": 81.0, "PBE0-D3(BJ)": 79.3, "r²SCAN-D4": 77.1, "LC-ωPBE-D3(BJ)": 96.9, "CCSD(T)": 95.1, "ωB97M-V in C-PCM": 91.3}, {"member": "OH⁻", "ωB97M-V": 54.8, "PBE0-D3(BJ)": 53.8, "r²SCAN-D4": 47.2, "LC-ωPBE-D3(BJ)": 62.7, "CCSD(T)": 65.3, "ωB97M-V in C-PCM": 52.5}, {"member": "HF", "ωB97M-V": 64.8, "PBE0-D3(BJ)": 70.9, "r²SCAN-D4": 67.9, "LC-ωPBE-D3(BJ)": 88.8, "CCSD(T)": 75.0, "ωB97M-V in C-PCM": 77.1}, {"member": "F⁻", "ωB97M-V": 35.8, "PBE0-D3(BJ)": 41.8, "r²SCAN-D4": 34.9, "LC-ωPBE-D3(BJ)": 57.1, "CCSD(T)": 43.8, "ωB97M-V in C-PCM": 35.8}, {"member": "HF₂⁻", "ωB97M-V": 59.5, "PBE0-D3(BJ)": 62.9, "r²SCAN-D4": 52.1, "LC-ωPBE-D3(BJ)": 76.2, "ωB97M-V in C-PCM": 58.4}, {"member": "H₂O₂, as an oxidant", "ωB97M-V": 90.9, "PBE0-D3(BJ)": 74.6, "r²SCAN-D4": 56.7, "LC-ωPBE-D3(BJ)": 113.2, "ωB97M-V in C-PCM": 90.8}, {"member": "HO₂⁻, as an oxidant", "ωB97M-V": 31.0, "PBE0-D3(BJ)": 36.2, "r²SCAN-D4": 27.9, "LC-ωPBE-D3(BJ)": 46.2, "ωB97M-V in C-PCM": 26.3}, {"member": "peracetic acid, as an oxidant", "ωB97M-V": 80.7, "PBE0-D3(BJ)": 72.8, "r²SCAN-D4": 57.0, "LC-ωPBE-D3(BJ)": 99.8, "ωB97M-V in C-PCM": 89.3}], "agreement": {"margin": 4.0, "all methods": {"on_each_member's_sign": {"agree": 8, "disagree": 0}, "on_each_pair's_order": {"agree": 23, "disagree": 3, "too_close_to_tell": 2}}, "PBE0-D3(BJ) against ωB97M-V": {"on_each_member's_sign": {"agree": 8, "disagree": 0}, "on_each_pair's_order": {"agree": 23, "disagree": 1, "too_close_to_tell": 4}, "mean_difference": -0.775, "mean_absolute_difference_as_percent_of_the_mean_size": 9.5, "mean_absolute_difference_in_changes_between_members_as_percent_of_their_mean_size": 34.5}, "r²SCAN-D4 against ωB97M-V": {"on_each_member's_sign": {"agree": 8, "disagree": 0}, "on_each_pair's_order": {"agree": 23, "disagree": 3, "too_close_to_tell": 2}, "mean_difference": -9.71, "mean_absolute_difference_as_percent_of_the_mean_size": 16.8, "mean_absolute_difference_in_changes_between_members_as_percent_of_their_mean_size": 53.8}, "LC-ωPBE-D3(BJ) against ωB97M-V": {"on_each_member's_sign": {"agree": 8, "disagree": 0}, "on_each_pair's_order": {"agree": 27, "disagree": 0, "too_close_to_tell": 1}, "mean_difference": 17.8, "mean_absolute_difference_as_percent_of_the_mean_size": 28.6, "mean_absolute_difference_in_changes_between_members_as_percent_of_their_mean_size": 22.9}, "ωB97M-V in C-PCM against ωB97M-V": {"on_each_member's_sign": {"agree": 8, "disagree": 0}, "on_each_pair's_order": {"agree": 25, "disagree": 0, "too_close_to_tell": 3}, "mean_difference": 2.87, "mean_absolute_difference_as_percent_of_the_mean_size": 7.9, "mean_absolute_difference_in_changes_between_members_as_percent_of_their_mean_size": 29.0}, "CCSD(T) against ωB97M-V": {"on_each_member's_sign": {"agree": 4, "disagree": 0}, "on_each_pair's_order": {"agree": 6, "disagree": 0}, "mean_difference": 10.7, "mean_absolute_difference_as_percent_of_the_mean_size": 18.1, "mean_absolute_difference_in_changes_between_members_as_percent_of_their_mean_size": 12.8}}}, {"quantity": "the free energy of the whole reaction with the neutral reagent, between separate molecules with no explicit water at 25 °C, in kJ/mol", "methods_and_checks": ["Each cluster is a free molecule, whose name gives the bond that breaks after a dash, or as atoms 1 and 2 of its SMILES, and one step's rate isn't a film's etch rate. The functionals' values are def2-TZVPD single points by PySCF 2.15.1, in SMD water unless another continuum is named, on B3LYP-D4's structures, which a learned potential proposed, and with B3LYP-D4's vibrations. Any CCSD(T) is Psi4 1.11's DLPNO, with MP2's correction to the basis limit and ωB97M-V's solvation. The separate reactants are the cluster alone, and the etchant with its waters, each at 1 mol/L but for water, which is pure.", "Against eight measured equilibria, ωB97M-V's net reactions are 28 kJ/mol (109%) too favourable for the four in which HF replaces a borate's OH, and 6 (47%) off on average for the rest.", {"for": ["HF"], "about": "Against the NBS tables (Wagman et al., J. Phys. Chem. Ref. Data 11, Suppl. 2, 1982), ωB97M-V in SMD hydrates a lone HF 14 kJ/mol (43%) too weakly, and a water 4 kJ/mol (16%) too strongly, which by itself makes the side with HF too high."}], "members": [{"member": "water", "ωB97M-V": -109.7, "PBE0-D3(BJ)": -87.8, "r²SCAN-D4": -101.9, "LC-ωPBE-D3(BJ)": -94.2, "CCSD(T)": -104.7, "ωB97M-V in C-PCM": -113.9}, {"member": "HF", "ωB97M-V": -143.5, "PBE0-D3(BJ)": -119.9, "r²SCAN-D4": -137.2, "LC-ωPBE-D3(BJ)": -127.0, "CCSD(T)": -138.9, "ωB97M-V in C-PCM": -145.3}, {"member": "H₂O₂, as an oxidant", "ωB97M-V": -511.2, "PBE0-D3(BJ)": -484.3, "r²SCAN-D4": -498.5, "LC-ωPBE-D3(BJ)": -499.8, "CCSD(T)": -519.4, "ωB97M-V in C-PCM": -513.3}, {"member": "peracetic acid, as an oxidant", "ωB97M-V": -514.6, "PBE0-D3(BJ)": -485.3, "r²SCAN-D4": -492.4, "LC-ωPBE-D3(BJ)": -504.2, "CCSD(T)": -520.0, "ωB97M-V in C-PCM": -514.8}], "agreement": {"margin": 4.0, "all methods": {"on_each_member's_sign": {"agree": 4, "disagree": 0}, "on_each_pair's_order": {"agree": 5, "disagree": 1}}, "PBE0-D3(BJ) against ωB97M-V": {"on_each_member's_sign": {"agree": 4, "disagree": 0}, "on_each_pair's_order": {"agree": 5, "disagree": 0, "too_close_to_tell": 1}, "mean_difference": 25.4, "mean_absolute_difference_as_percent_of_the_mean_size": 8.0, "mean_absolute_difference_in_changes_between_members_as_percent_of_their_mean_size": 1.6}, "r²SCAN-D4 against ωB97M-V": {"on_each_member's_sign": {"agree": 4, "disagree": 0}, "on_each_pair's_order": {"agree": 5, "disagree": 0, "too_close_to_tell": 1}, "mean_difference": 12.3, "mean_absolute_difference_as_percent_of_the_mean_size": 3.8, "mean_absolute_difference_in_changes_between_members_as_percent_of_their_mean_size": 3.3}, "LC-ωPBE-D3(BJ) against ωB97M-V": {"on_each_member's_sign": {"agree": 4, "disagree": 0}, "on_each_pair's_order": {"agree": 5, "disagree": 0, "too_close_to_tell": 1}, "mean_difference": 13.5, "mean_absolute_difference_as_percent_of_the_mean_size": 4.2, "mean_absolute_difference_in_changes_between_members_as_percent_of_their_mean_size": 1.4}, "CCSD(T) against ωB97M-V": {"on_each_member's_sign": {"agree": 4, "disagree": 0}, "on_each_pair's_order": {"agree": 5, "disagree": 0, "too_close_to_tell": 1}, "mean_difference": -1.0, "mean_absolute_difference_as_percent_of_the_mean_size": 1.8, "mean_absolute_difference_in_changes_between_members_as_percent_of_their_mean_size": 3.1}, "ωB97M-V in C-PCM against ωB97M-V": {"on_each_member's_sign": {"agree": 4, "disagree": 0}, "on_each_pair's_order": {"agree": 5, "disagree": 0, "too_close_to_tell": 1}, "mean_difference": -2.07, "mean_absolute_difference_as_percent_of_the_mean_size": 0.6, "mean_absolute_difference_in_changes_between_members_as_percent_of_their_mean_size": 0.8}}}]}